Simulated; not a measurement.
{"formula": "CeCr2Si2C", "space_group": "P4/mmm", "property": "relaxed structure and formation energy", "method": {"name": "r²SCAN", "program": "dft", "known_error": "On magnetic metals in our tests, it missed measured formation enthalpies by 0.08 eV per atom and volumes by 2% on average."}, "notes": ["A learned potential took the relaxation's first steps, and DFT finished it. No distortion of lower symmetry was looked for, except any that an order of spins or orbitals brings, so the crystal may be unstable against one.", "The hull is built from a list of measured and predicted phases of these elements, in the same method. Most of those were relaxed by a learned potential and then loosely by DFT, which in a few left the potential's cell as it was.", "In our tests the cohesive energies of 22 transition metals missed by 0.4 eV per atom on average, and a compound carries its elements' errors in proportion.", "The states at the Fermi level are averaged over about 0.1 eV.", "Our list of phases has no other structure of this formula, so none was compared.", "r²SCAN leaves the 4f electron of trivalent Ce at the Fermi level, which can make an insulator a metal. A partly filled 4f shell has several states in r²SCAN, and a calculation can end in one that is up to 0.1 eV per atom above the lowest. r²SCAN puts the magnetic metals Cr, Fe and Co too low in energy beside many of their compounds, so one that has been made can seem unstable, most of all where that element is among its competing phases. In our tests, the formation energies of CoSb, Co₂P, Zr₂Co, HfCo₂, FeGe, FeSi and Cr₃Si lay about 0.1 to 0.2 eV per atom above measured ones, but those of Pt's alloys with Cr or Fe (CrPt₃, FePt, FePt₃ and Fe₃Pt) lay about as far below.", "r²SCAN can give a metal moments that are too large, or that the real one lacks, and can choose the wrong order.", "The moment on Ce is the spin alone, without the orbital moment, which opposes the spin and is usually larger."], "structure": {"cell": {"a": 3.979, "c": 5.407}, "sites": [["Ce", "1a", 0, 0, 0], ["Cr", "2e", 0, 0.5, 0.5], ["Si", "2h", 0.5, 0.5, 0.2199], ["C", "1b", 0, 0, 0.5]], "relaxed_in": "r²SCAN", "before_relaxation": {"source": "a measured one from the Crystallography Open Database", "space_group": "P4/mmm", "cell": {"a": 4.014, "c": 5.287}, "sites": [["Ce", "1a", 0, 0, 0], ["Cr", "2e", 0, 0.5, 0.5], ["Si", "2h", 0.5, 0.5, 0.224], ["C", "1b", 0, 0, 0.5]]}}, "values": {"formation_energy_eV_per_atom": -0.442, "energy_above_hull_meV_per_atom": 0, "cohesive_energy_eV_per_atom": 5.09, "band_gap_eV": 0.0, "states_at_fermi_level_per_eV_per_atom": 0.75, "unenhanced_sommerfeld_coefficient_mJ_per_K2_per_mol_of_atoms": 1.77, "density_g_per_cm3": 6.06, "volume_Å3_per_atom": 14.27, "magnetic_order": "ferromagnetic", "kind_of_order_is_decided_in_this_method": true, "net_moment_μB_per_formula_unit": 3.66, "dimensions_of_bonding": 3, "is_polar": false, "nearest_neighbours_Å": {"Cr–C": 1.99, "Si–Si": 2.38, "Ce–C": 2.7}, "neighbours": {"Ce": "2 C at 2.70 Å (180° apart), 8 Si at 3.05 Å and 8 Cr at 3.36 Å", "Cr": "2 C at 1.99 Å (180° apart), 4 Si at 2.50 Å, 4 Cr at 2.81 Å and 4 Ce at 3.36 Å", "Si": "1 Si at 2.38 Å, 4 Cr at 2.50 Å and 4 Ce at 3.05 Å [1 more Si at 3.03 Å]", "C": "4 Cr at 1.99 Å and 2 Ce at 2.70 Å [CCr₄Ce₂ octahedron]"}, "shortest_distances_of_other_pairs_Å": {"Ce–Ce": 3.98}, "lowest_mixture_of_other_formulas": [{"formula": "CeCrSi2", "space_group": "Cmcm", "share_of_atoms": 0.54, "formation_energy_eV_per_atom": -0.594, "structure_is_by_analogy": true}, {"formula": "CeCr4C4", "space_group": "I4/m", "share_of_atoms": 0.286, "formation_energy_eV_per_atom": -0.162, "structure_is_by_analogy": true}, {"formula": "Cr3Si", "space_group": "Pm-3n", "share_of_atoms": 0.095, "formation_energy_eV_per_atom": -0.161, "structure_is_from": "the Materials Project"}, {"formula": "SiC", "space_group": "P6_3mc", "share_of_atoms": 0.079, "formation_energy_eV_per_atom": -0.3, "structure_is_from": "the Materials Project"}], "energy_above_that_mixture_meV_per_atom": -36}, "measured": ["Measured at an unlisted temperature: a = 4.014 Å and c = 5.287 Å (Tang et al., Journal of Alloys and Compounds 299, 1, 2000; COD 1522008). The relaxed volume is 0.5% larger. In the measured cell, the relaxed fractional coordinates put every atom within 0.03 Å of its measured place.", "Measured: volume 14.20 Å³/atom (diffraction)."], "notes_on_the_results": {"notes": ["The formation energy is relative to fcc Ce, antiferromagnetic bcc Cr, diamond Si and graphite.", "The relaxed crystal is itself among the listed phases, one from the Materials Project, and the Materials Project or the COD lists a sample in its space group."]}, "run_times": {"relaxation_and_ground_state": ["r²SCAN single point, 16 runs: from 10 s (6 atoms, 96 k-points, spin-polarised) to 3.8 min (12 atoms, 256 k-points, spin-polarised, light settings) on 4 vCPUs (AMD EPYC), summing to 20 min.", "r²SCAN single point, 6 runs (spin-polarised): from 21 s (12 atoms, 245 k-points, light settings) to 88 s (24 atoms, 128 k-points, light settings) on 16 vCPUs (AMD EPYC), summing to 4.6 min.", "r²SCAN single point (24 atoms, 300 k-points, spin-polarised): 3.1 min on 32 vCPUs (AMD EPYC).", "r²SCAN relaxation, 7 runs (spin-polarised): from 48 s (6 atoms, 490 k-points, 7 steps) to 6.7 min (24 atoms, 120 k-points, 7 steps) on 16 vCPUs (AMD EPYC), summing to 20 min.", "r²SCAN relaxation (6 atoms, 490 k-points, 6 steps): 36 s on 4 vCPUs (AMD EPYC).", "r²SCAN single point with band energies (6 atoms, 1,200 k-points, bands at 224 k-points, spin-polarised): 36 s on 16 vCPUs (AMD EPYC).", "Together these used 9.8 vCPU-hours."]}}